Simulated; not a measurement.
{"formula": "NaLiNbBr6", "space_group": "P-31c", "property": "magnetic ground state among collinear orders", "method": {"name": "r²SCAN+rVV10", "program": "dft", "known_error": "On insulators without a U in our tests, it told rightly whether a magnet has a net moment or is an antiferromagnet in 124 of 135, missed measured ordered moments by 0.4 μB on average, and gave an order to 9 of 22 that really have none. Its competing phases and elements may have used any of our builds. Put on one zero, their energies agreed within 0.13 meV per atom in nine of ten, but about one magnetic run in fifty ended in another state."}, "notes": ["The moments are spins alone, and a site's is that within a sphere whose radius is about 0.4 of its atom's shortest bond. That holds only a third to three quarters of a 4d or 5d ion's spin.", "Without a U, the gap in r²SCAN+rVV10 of a compound with moments on an open d shell can be several times too narrow."], "caution": "Some of these results are doubtful; see the notes after them.", "structure": {"cell": {"a": 6.74, "c": 12.61}, "sites": [["Na", "2b", 0, 0, 0], ["Li", "2c", "1/3", "2/3", 0.25], ["Nb", "2d", "2/3", "1/3", 0.25], ["Br", "12i", 0.0128, 0.363, 0.6316]], "relaxed_in": "r²SCAN+rVV10", "starting_structure": "a calculated one from the Alexandria database"}, "values": {"magnetic_order": "ferromagnetic", "kind_of_order_is_decided_in_this_method": false, "net_moment_μB_per_formula_unit": 1.0, "magnetisation_T": 0.047, "site_moments_μB": {"Nb": 0.7}, "list_of_orders_from_another_structure_or_filling": [{"order": "parallel spins", "energy_meV_per_magnetic_atom": 0}, {"order": "spins opposed in half of the Nb–Nb pairs at 6.73 Å, 3/4 at 7.40 Å and none at 7.43 Å", "energy_meV_per_magnetic_atom": 0.6}, {"order": "spins opposed in half of the Nb–Nb pairs at 6.73 Å, 1/4 at 7.40 Å and all at 7.43 Å", "energy_meV_per_magnetic_atom": 1.1}, {"order": "spins opposed in none of the Nb–Nb pairs at 6.73 Å, all at 7.40 Å and all at 7.43 Å", "energy_meV_per_magnetic_atom": 1.8}, {"order": "spins opposed in all of the Nb–Nb pairs at 6.73 Å, half at 7.40 Å and none at 7.43 Å", "energy_meV_per_magnetic_atom": 4.5}]}, "ground_state": {"method": "r²SCAN+rVV10", "program": "dft", "energy_above_hull_meV_per_atom": 35}, "notes_on_the_results": {"notes": ["By their coarse meshes of k-points, the list's energies can be several meV off.", "The runs in the list of orders had another structure, spin state or filling of the orbitals than the ground state, so their energies don't measure the coupling of its spins.", "The magnetic order is undecided, since the lowest states are too close to rank with confidence. One of them has opposed spins and no net moment, and the values are for another.", "This is the lowest state found from 15 collinear starts. The list's distances and energies, per Nb, are from rougher runs with fewer k-points, on one structure close to the final one. With the two compared states relaxed and with the full k-points, the best other state lies 0.6 meV per Nb higher. In the rougher runs, an opposed order at +1.1 meV per Nb has a gap in r²SCAN+rVV10 that is 0.26 eV wider than parallel spins'. The list leaves out further states, from +5.0 up.", "Parallel spins gain 82 meV per Nb on leaving the crystal's symmetry, under which the electrons share a degenerate level's orbitals equally. That comes from filling some of those orbitals rather than others, together with the distortion, and mostly from the filling if the atoms hardly move.", "A distortion to a lower symmetry strains the crystal by up to 0.5% and shifts atoms by up to 0.02 Å, which is averaged out in the structure that is given. Before that averaging, Nb has 6 Br (2 at 2.57, 2 at 2.58 and 2 at 2.60 Å)."]}}